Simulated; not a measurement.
{"formula": "RbBaMnO4", "space_group": "Pnma", "property": "electric field gradients and quadrupole couplings", "method": {"name": "r²SCAN+U (U = 1.7 eV on Mn)", "program": "dft", "known_error": "In our tests on 74 crystals, none a known magnet or with a U, 83 quadrupole couplings lay typically 10% from the measured ones, but small ones can be far off, and in four salts with nearly degenerate d orbitals Fe's Mössbauer splittings were mostly 1.6 to 3 times too large."}, "notes": ["The gradients are for atoms at rest. Vzz is the tensor's principal value of largest size. A coupling is the size of eQVzz/h, for the isotope's tabulated quadrupole moment Q (Stone, IAEA, INDC(NDS)-0833, 2021). A site's number counts its element's sites in the structure's order.", "The gradients are those of the magnetic state, whose order, uneven filling of the orbitals or slight distortion can give a site a gradient or an asymmetry that the structure's symmetry forbids. Where it makes a site's atoms differ, the largest is given. An NQR line leaves out the hyperfine field of that order, which would split it.", "The remaining notes are on the crystal's structure and ground state.", "In our tests on oxides, the gap in r²SCAN with a U missed measured ones by 0.5 eV on average, and was about as often too wide as too narrow.", "r²SCAN+U can choose the wrong magnetic order, or give one to a crystal that really has none."], "caution": "The crystal's structure or ground state is in some doubt; see the notes after the results.", "structure": {"cell": {"a": 7.905, "b": 5.876, "c": 10.315}, "sites": [["Rb", "4c", 0.1547, 0.25, 0.0852], ["Ba", "4c", 0.4939, 0.25, 0.8075], ["Mn", "4c", 0.2303, 0.25, 0.4165], ["O", "4c", 0.0171, 0.25, 0.4204], ["O", "4c", 0.303, 0.25, 0.5714], ["O", "8d", 0.2039, 0.5122, 0.8392]], "relaxed_in": "r²SCAN+U (U = 1.7 eV on Mn)", "starting_structure": "a calculated one from the Materials Project"}, "values": {"sites": {"Rb": {"Vzz_1e21_V_per_m2": 2.46, "asymmetry": 0.39, "isotope": "87Rb", "quadrupole_coupling_size_MHz": 7.93, "highest_NQR_line_MHz": 4.07}, "Ba": {"Vzz_1e21_V_per_m2": -10.6, "asymmetry": 0.65, "isotope": "137Ba", "quadrupole_coupling_size_MHz": 60.4, "highest_NQR_line_MHz": 32.2}, "Mn": {"Vzz_1e21_V_per_m2": 0.54, "asymmetry": 0.69, "Vzz_axis": "along a (towards a neighbouring O)", "isotope": "55Mn", "quadrupole_coupling_size_MHz": 4.28, "highest_NQR_line_MHz": 1.19}, "O1": {"Vzz_1e21_V_per_m2": 7.25, "asymmetry": 0.05, "isotope": "17O", "quadrupole_coupling_size_MHz": 4.49, "highest_NQR_line_MHz": 1.35}, "O2": {"Vzz_1e21_V_per_m2": 7.62, "asymmetry": 0.06, "isotope": "17O", "quadrupole_coupling_size_MHz": 4.71, "highest_NQR_line_MHz": 1.41}, "O3": {"Vzz_1e21_V_per_m2": 7.23, "asymmetry": 0.03, "isotope": "17O", "quadrupole_coupling_size_MHz": 4.48, "highest_NQR_line_MHz": 1.34}}}, "ground_state": {"method": "r²SCAN+U", "program": "dft", "energy_above_hull_meV_per_atom": 0, "magnetic_order": "ferromagnetic", "kind_of_order_is_decided_in_this_method": false}, "notes_on_the_results": {"notes": ["By Löwdin's projections, Mn's d orbitals hold 5.12 electrons, and dxy + dx²−y² − (dxz + dyz)/2 − dz² is −0.01, with z along the axis of Vzz. These counts move charge from anions to cations, so they compare only between sites with like neighbours, and to about 0.03 electron. A positive imbalance makes Vzz more positive, but uneven p orbitals, which aren't counted, often outweigh it.", "The remaining notes are on the crystal's structure and ground state.", "The magnetic order is undecided, since the lowest states are too close to rank with confidence.", "The gap depends on the order: in r²SCAN+U and on the same k-points, another state, with opposed spins and no net moment, has a gap that is 0.11 eV wider.", "The electrons with a U may settle in several states, and this is the lowest that a search found in this cell."]}, "run_times": {"this_property": ["r²SCAN+U single point with electric field gradients (28 atoms, 90 k-points, spin-polarised): 45 s on 16 vCPUs (AMD EPYC).", "r²SCAN+U single point (28 atoms, 90 k-points, spin-polarised): 51 s on 16 vCPUs (AMD EPYC).", "Together these used 26 vCPU-minutes."]}}